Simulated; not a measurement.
{"formula": "Sr2YSbO6", "space_group": "P2_1/c", "property": "doping limits", "method": {"name": "r²SCAN supercells of the charged native defects, at one k-point, corrected for their size, and set against HSE06's band edges", "program": "VASP 6.6.1, with our DFT code for the band edges and the permittivity, and pydefect 0.10.1 for the correction", "known_error": "Where two crystals' limits differed by 0.75 eV or more, the one with the lower value had reached the higher measured carrier density in 26 of 26 p-type pairs, mostly against three oxides, and 36 of 47 n-type ones, and in wide gaps the limits can be too hopeful by 0.7 eV or more."}, "notes": ["The limits are from vacancies of Sr, Y, Sb and O; interstitial Sr, Y, Sb and O; the antisites O on Sr, O on Y, O on Sb, Sr on O, Y on O, Y on Sr, Sb on O, Sb on Sr, Sb on Y, Sr on Y, Sr on Sb and Y on Sb. Net charges are in brackets, with any spin. With its electrons paired, each is taken at its usual charges, or, if it has none, at growing charges of both signs, up to one that is too great for it, and beyond 4 only as far as its ions' full charges lead. Unpaired electrons are tried where one of those states has a level for them. A listed state needn't be the defect's stable one anywhere in the gap, and at a high charge may include carriers that the host traps beside it. The supercell has 80 atoms, and its images lie 11.6 Å apart. There, at one mean-value k-point, away from Γ, VASP relaxed 169 defect structures with PBEsol, and then, with r²SCAN, each defect's best at each charge that it held. A relaxation stops, often at its first step in the second functional, once it is predicted to gain under 4 meV more in the first or 8 meV in the second, and that gain is counted. One that runs out of steps may have up to 50 meV left. The size correction (after Kumagai and Oba) uses a static permittivity of 15.4 to 17.5 by axis.", "A limit is the Fermi level at which the first of these native defects costs nothing, and says nothing of whether a dopant dissolves or is shallow.", "The remaining notes are on the crystal's structure and ground state.", "The gap in r²SCAN is typically 20 to 30% too narrow, by our tests."], "caution": "The crystal's structure or ground state is in some doubt; see the notes after the results.", "values": {"host_band_gap_eV": 5.77, "p_type_limit_above_valence_band_eV": 0.99, "n_type_limit_below_conduction_band_eV": null, "growth_for_these_limits": "the best for each doping"}, "structure": {"cell": {"a": 5.814, "b": 5.865, "c": 10.07, "beta": 125.03}, "sites": [["Sr", "4e", 0.2583, 0.0328, 0.7505], ["Y", "2a", 0, 0, 0], ["Sb", "2d", 0.5, 0, 0.5], ["O", "4e", 0.1893, 0.0201, 0.2651], ["O", "4e", 0.2683, 0.7008, 0.039], ["O", "4e", 0.3438, 0.228, 0.0414]], "relaxed_in": "r²SCAN", "starting_structure": "a calculated one from the Materials Project"}, "ground_state": {"method": "r²SCAN", "program": "our DFT code", "energy_above_hull_meV_per_atom": 0, "magnetic_order": "none"}, "notes_on_the_results": {"notes": ["Aligned by the mean electrostatic potential, HSE06's valence-band top lies 0.80 eV below r²SCAN's, and its conduction-band bottom 0.23 eV above r²SCAN's, whose gap is 4.74 eV with the supercell's settings. These values leave out spin–orbit coupling, which hardly changes the ground state's gap. The chemical potentials are bounded by the crystal's competing phases, calculated in our DFT code with r²SCAN at 0 K, and by O₂ at 1000 K and 1 bar, with free energies from CODATA and the NIST-JANAF tables. Any lower form of its own formula is ignored.", "p-type limit: 0.99 eV, counted from the valence-band top into the gap. With the Fermi level there, Sb on Y (2+) and Y on Sr (+) cost nothing. This is in the growth that favours p-type doping most, with chemical potentials, counted from the elements at 0 K, of −4.85 eV for Sr, −8.11 eV for Y, −5.02 eV for Sb and −1.10 eV for O, in equilibrium with O₂ gas at 1000 K and 1 bar and solid SrO from the Materials Project.", "In that growth, with the Fermi level at the valence-band top, the formation energies, in the order in which the donors would pin it, are −1.98 eV for Sb on Y (2+), −0.99 eV for Y on Sr (+), −1.84 eV for the O vacancy (2+), −0.22 eV for Sb on Sr (3+), −0.18 eV for Y on O (5+), −0.01 eV for interstitial Sb (5+), 0.13 eV for Sr on O (4+), 0.30 eV for interstitial Y (3+), 1.37 eV for Sb on O (5+), 1.70 eV for Y on O (4+, spin 1/2), 1.96 eV for interstitial Sb (4+, spin 1/2), 1.22 eV for interstitial Sr (2+), 1.74 eV for Sb on Sr (2+, spin 1/2), 2.62 eV for Sr on O (3+, spin 1/2), 0.90 eV for the O vacancy (+, spin 1/2), 2.90 eV for interstitial Sb (3+), 4.00 eV for Sb on O (4+, spin 1/2), 3.54 eV for Y on O (3+), 1.40 eV for Sb on Y (+, spin 1/2), 5.36 eV for Sb on O (3+), 4.40 eV for interstitial Y (2+, spin 1/2), 4.84 eV for Sr on O (2+), 5.21 eV for O on Y (2+, spin 1/2), 2.74 eV for Sb on Sr (+), 6.86 eV for O on Sb (2+, spin 1/2), 7.06 eV for interstitial Sb (2+, spin 1/2), 11.04 eV for O on Sb (3+), 7.65 eV for Y on O (2+, spin 1/2), 8.50 eV for Sb on O (2+, spin 1/2), 5.90 eV for interstitial Sr (+, spin 1/2), 6.14 eV for O on Y (+, spin 1), 7.99 eV for O on Sb (+, spin 1), 9.23 eV for Sr on O (+, spin 1/2), 10.95 eV for Sb on O (+) and 12.14 eV for Y on O (+). Where a defect costs more at a greater charge, by these energies it never takes that charge with the Fermi level in the gap. For a lower form of Y on O (5+) there is only a rough estimate from PBEsol, by which it would pin the Fermi level later. Sb on Y (2+) has 6 O at 2.03 Å, where Y had 6 O at 2.23 Å.", "n-type limit: not settled, since the whole cell rearranged around one form of O on Y (5−), which might pin first. The structures that did settle put it at 1.45 eV or more, counted from the conduction-band bottom into the gap. With the Fermi level at that value, the Y vacancy (3−), Sr on Y (−) and Y on Sb (2−) cost nothing. This is with chemical potentials, counted from the elements at 0 K, of −3.28 eV for Sr, −5.35 eV for Y, 0.00 eV for Sb and −2.92 eV for O, in equilibrium with elemental Sb.", "In that growth, with the Fermi level at the conduction-band bottom, the formation energies, in the order in which the acceptors would pin it, are −4.35 eV for the Y vacancy (3−), −1.45 eV for Sr on Y (−), −2.90 eV for Y on Sb (2−), −2.72 eV for the Sr vacancy (2−), −4.53 eV for O on Y (5−), −2.31 eV for Sr on Sb (3−), −3.69 eV for the Sb vacancy (5−), −2.49 eV for O on Sr (4−), −2.21 eV for O on Y (4−, spin 1/2), −0.84 eV for interstitial O (2−), −0.78 eV for interstitial O (3−, spin 1/2), −0.46 eV for O on Sr (3−, spin 1/2), −0.44 eV for the Sb vacancy (4−, spin 1/2), −0.07 eV for O on Sb (5−), 0.06 eV for O on Y (3−), 0.78 eV for the Y vacancy (2−, spin 1/2), 2.76 eV for O on Sb (4−, spin 1/2), 1.39 eV for O on Sr (2−), 1.45 eV for Sr on Sb (2−, spin 1/2), 3.52 eV for Sb on O (3−), 1.48 eV for Y on Sb (−, spin 1/2), 6.40 eV for Sr on O (4−), 3.28 eV for O on Y (2−, spin 1/2), 1.83 eV for interstitial O (−, spin 1/2), 5.71 eV for O on Sb (3−), 4.71 eV for Sb on O (2−, spin 1/2), 2.65 eV for the Sr vacancy (−, spin 1/2), 9.28 eV for Y on O (3−), 7.07 eV for Sr on O (2−), 8.65 eV for O on Sb (2−, spin 1/2), 9.48 eV for Y on O (2−, spin 1/2), 4.92 eV for Sb on O (−), 6.58 eV for O on Sr (−, spin 1/2), 7.72 eV for O on Y (−), 8.58 eV for Y on O (−) and 12.34 eV for O on Sb (−, spin 1). Where a defect costs more at a greater charge, by these energies it never takes that charge with the Fermi level in the gap. For a lower form of Sr on O (4−), Sr on O (3−) and a lower form of Y on O (3−) there is only a rough estimate from PBEsol, by which each would pin the Fermi level later. Around the Y vacancy (3−), its 6 nearest O (at first 2.23 Å away) move about 0.1 Å outwards.", "HSE06 often falls short in a gap this wide. DD-RSH-CAM, a hybrid whose exact exchange follows the crystal's screening in r²SCAN, puts the band edges 7.3 eV apart, by our DFT code and without spin–orbit coupling. In oxides that is often 0.5 eV or more too wide. With its edges in place of HSE06's, the same defects would give a p-type limit of 2.07 eV. In our tests on four oxides and nitrides, published n-type limits lay within about 0.2 eV of DD-RSH-CAM's, and three p-type ones between the two hybrids'.", "O on Sr (2+), O on Sr (+), O on Y (3+), Sb on O (7+) and Sb on O (6+) are left out, since each doesn't hold that charge here, and takes electrons from the valence band or from distant atoms. O on Sb (7−), O on Sb (6−) and Sr on O (−) are left out, since each doesn't hold that charge here, and gives electrons to the conduction band or to distant atoms. Whether a defect holds a charge was tested only in PBEsol or r²SCAN, so a state that is left out might be held with the Fermi level between r²SCAN's band edge and HSE06's. One of the runs for each of O on Sb (5−) and O on Sb (7−) gave no usable energy, so a cheaper form may have been missed. A hole or an electron in a wide orbital that is made of a band's own states is taken to move with that band's edge from r²SCAN to HSE06. The formation energies above include that change, which is 3.20 eV for O on Sb (3+), 0.80 eV for the Sr vacancy (−, spin 1/2), 0.80 eV for the Y vacancy (2−, spin 1/2) and 0.80 eV for O on Sr (−, spin 1/2).", "The remaining notes are on the crystal's structure and ground state.", "Learned potentials relaxed some other structures of this formula and put them higher, and DFT didn't calculate them, so one may still be lower."]}, "run_times": {"this_property": ["Our DFT code, r²SCAN single point (20 atoms, 36 k-points): 12 s on 4 vCPUs (AMD EPYC).", "Our DFT code, HSE06 single point with band energies (20 atoms, 24 k-points, bands at 4 k-points): 97 s on 16 vCPUs (AMD EPYC).", "Our DFT code, r²SCAN single point with band energies (20 atoms, 64 k-points, bands at 4 k-points): 16 s on 4 vCPUs (AMD EPYC).", "Our DFT code, r²SCAN DFPT Γ-point phonons, permittivity and Born charges with their ground state (20 atoms, 36 k-points, further k-points of its own for the field's response): 40 s on 16 vCPUs (AMD EPYC).", "pydefect, finite-size charge corrections, 244 runs: 2 to 4 s each on 4 vCPUs, summing to 11 min.", "Our DFT code, r²SCAN DFPT permittivity and Born charges with their ground state (20 atoms, 36 k-points, further k-points of its own for the field's response): 15 s on 16 vCPUs (AMD EPYC).", "Our DFT code, RPA@r²SCAN dielectric matrix at one q-point with its ground state (20 atoms, 2 k-points, 1,173 empty bands, 150 eV screening cutoff): 29 s on 16 vCPUs (AMD EPYC).", "Our DFT code, DD-RSH-CAM single point (20 atoms, 24 k-points): 68 s on 16 vCPUs (AMD EPYC).", "Our DFT code, DD-RSH-CAM's screened stand-in single point with band energies (20 atoms, 24 k-points, bands at 4 k-points): 1.8 min on 16 vCPUs (AMD EPYC).", "Its runs, timed or not, include those on the perfect crystal, and any on an element, but not those behind its hull of competing phases."]}}